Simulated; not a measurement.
{"material": "ErSi on 3C-SiC(001)", "family": "contacts to silicon carbide", "design": {"semiconductor": "3C-SiC", "face": "(001)", "contact": "ErSi"}, "name": "ErSi on 3C-SiC(001)", "semiconductor": "3C-SiC", "semiconductor_face": "(001)", "contact": "ErSi", "contact_structure": "CrB type", "contact_space_group": "Cmcm", "spin": "none, so any magnetic order is left out", "terminating_element": null, "segregated_element": null, "method": "Periodic cells of alternating semiconductor and contact, each with two interfaces and its own orientation of the contact, which takes the strain. The learned potential PET-MAD chose each cell's endings and arrangement. Our DFT code then relaxed all but the semiconductor's middle in r²SCAN (PAW, 480 eV). A barrier joins r²SCAN's Fermi level to the bulk's HSE06 band edges through the electrostatic potential in that middle, with spin–orbit coupling in the valence edge. It and the interface energy are means of the cell's two interfaces. The interface energy is against the bulk semiconductor and the strained contact, whose strain energy is the learned potential's, at the chemical potentials given, which are in the middle of any range that is left free, and against the pure element for any added atoms. That with no reservoir has each cell at the potentials that favour it least, of those that the two crystals allow. A relaxation has settled once its forces are under 0.12 eV/Å and the next step promises under 0.03 eV, or once they are under 0.35 eV/Å and two steps have gained under 0.03 eV.", "check_against_measurements": {"summary": "This method failed its comparison with measurements on such contacts. Against 8 published barriers of cleanly laid or reacted contacts on bare 6H-SiC, it was 0.39 eV off (root mean square), and 0.18 eV too high on average. Seven more, on oxygen-covered 3C-SiC, were 0.71 eV too low. Over all 15, the difference between two contacts was 0.51 eV off, which is worse than the 0.41 eV of predicting none, and had the right sign in only 12 of 23 pairs that differ by 0.2 eV or more. Most compounds, and interface energies, are unchecked. The calculated gaps are 0.11 to 0.14 eV under the measured ones in Hara's thesis (Kyoto University). So these values are this method's, and aren't known to be a real contact's.", "properties": {}}, "known_limit": "Where our DFT code holds a lanthanide's 4f shell in the core, it uses pslibrary's PAW files with an added f projector. That projector was set by agreement with VASP, so a repeat in VASP isn't wholly independent.", "notes": ["with one cell, the barrier is that of the arrangement found, and another search could give a different one", "the 4f electrons of Er are held in the core, as for a trivalent atom", "every interface is clean and at 0 K; the search lets the outer 3 to 4 Å of each crystal mix, which for a reactive metal can take up most or all of the contact, as that may be only 11 Å thick", "the search is short and can miss the lowest arrangement, and the barriers have no image lowering or band bending", "the k-mesh is shifted to leave out the zone's centre, so states at a band's very edge aren't sampled; a negative barrier means that the Fermi level lies in the band, and its size is rough", "VASP supplied the band edges' small steps from the k-mesh to the true extrema, and the spin–orbit shift", "the learned potential was given Y in place of Er"], "electron_barrier_eV": 0.6, "hole_barrier_eV": 1.62, "hse06_band_gap_eV": 2.22, "interface_energy_J_per_m2": 1.94, "interface_energy_with_no_reservoir_J_per_m2": 2.14, "values_are": "means over the cells", "cells_without_a_result": 0, "barrier_standard_error_eV": 0.27, "barrier_standard_error_is": "from the 0.27 eV by which such a contact's cells usually scatter", "chemical_potentials_against_the_elements_eV": {"Si": -0.36, "C": -0.36, "Er": -1.45}, "cells": [{"contact_face": "(021)", "contact_strains_percent": [3.2, 1.5], "area_angstrom2": 56.9, "formula": "C54Er20Si78", "electron_barrier_eV": 0.6, "hole_barrier_eV": 1.62, "interface_energy_J_per_m2": 1.94, "k_mesh": [4, 4, 1], "largest_force_eV_per_angstrom": 0.105, "relaxation_settled": true, "thickest_mixed_layer_angstrom": 0.0, "contact_atoms": 38, "contact_atoms_over_3.6_angstrom_from_the_semiconductors": 28, "structure_from_the_learned_potential": {"lattice_angstrom": [[3.079, 6.157, 0.0], [-6.157, 6.157, 0.0], [-1.771, 2.893, 36.882]], "species": ["Si", "Si", "Si", "Si", "Er", "Er", "Er", "Er", "Si", "Si", "Si", "Si", "Si", "Si", "Si", "Si", "C", "C", "C", "C", "C", "C", "Si", "Si", "Si", "Si", "Si", "Si", "C", "C", "C", "C", "C", "C", "Si", "Si", "Si", "Si", "Si", "Si", "C", "C", "C", "C", "C", "C", "Si", "Si", "Si", "Si", "Si", "Si", "C", "C", "C", "C", "C", "C", "Si", "Si", "Si", "Si", "Si", "Si", "C", "C", "C", "C", "C", "C", "Si", "Si", "Si", "Si", "Si", "Si", "C", "C", "C", "C", "C", "C", "Si", "Si", "Si", "Si", "Si", "Si", "C", "C", "C", "C", "C", "C", "Si", "Si", "Si", "Si", "Si", "Si", "C", "C", "C", "C", "C", "C", "Si", "Si", "Si", "Si", "Si", "Si", "C", "C", "C", "C", "C", "C", "Si", "Si", "Si", "Si", "Si", "Si", "Er", "Er", "Er", "Er", "Si", "Si", "Si", "Si", "Er", "Er", "Er", "Er", "Si", "Si", "Si", "Si", "Er", "Er", "Er", "Er", "Si", "Si", "Si", "Si", "Er", "Er", "Er", "Er"], "cartesian_positions_angstrom": [[1.669, 6.262, -14.879], [-1.409, 9.34, -14.879], [-0.064, 4.547, -14.298], [-3.142, 7.626, -14.298], [-2.816, 4.906, -13.037], [0.263, 1.828, -13.037], [-3.317, 10.477, -12.95], [-0.239, 7.398, -12.949], [-0.002, 4.582, -11.95], [-3.081, 7.66, -11.95], [-4.61, 4.623, -10.47], [-1.531, 1.544, -10.47], [-4.828, 7.702, -10.323], [-1.749, 4.623, -10.323], [1.739, 4.622, -10.304], [-1.34, 7.7, -10.304], [-4.628, 6.149, -9.28], [-1.549, 3.069, -9.279], [-1.53, 9.257, -9.274], [1.55, 6.179, -9.273], [-1.541, 6.159, -9.243], [1.538, 3.081, -9.243], [0.011, 6.154, -8.174], [-3.091, 6.17, -8.176], [-3.067, 9.232, -8.174], [-0.012, 3.092, -8.175], [-3.077, 3.084, -8.165], [-6.154, 6.162, -8.165], [-0.0, 4.622, -7.084], [-3.078, 4.627, -7.084], [-0.0, 1.548, -7.084], [-3.079, 7.7, -7.084], [-0.001, 7.696, -7.084], [-3.08, 10.775, -7.083], [1.539, 7.698, -5.99], [-1.54, 4.623, -5.989], [-1.539, 10.777, -5.99], [-4.619, 7.701, -5.99], [-1.538, 7.696, -5.99], [1.539, 4.617, -5.989], [-1.54, 3.081, -4.902], [-1.54, 6.159, -4.9], [-1.54, 9.237, -4.902], [-4.618, 6.159, -4.902], [1.539, 3.08, -4.9], [1.539, 6.158, -4.902], [3.079, 6.157, -3.81], [0.0, 3.079, -3.81], [0.0, 6.157, -3.81], [0.0, 9.236, -3.81], [-3.079, 6.157, -3.81], [-3.079, 9.236, -3.81], [0.0, 1.539, -2.721], [0.0, 4.618, -2.721], [0.0, 7.696, -2.721], [-3.079, 4.618, -2.721], [-3.079, 7.696, -2.721], [-3.079, 10.775, -2.721], [-1.539, 10.775, -1.633], [-4.618, 7.696, -1.633], [1.539, 4.618, -1.633], [1.539, 7.696, -1.633], [-1.539, 4.618, -1.633], [-1.539, 7.696, -1.633], [-4.618, 6.157, -0.544], [1.539, 3.079, -0.544], [1.539, 6.157, -0.544], [-1.539, 3.079, -0.544], [-1.539, 6.157, -0.544], [-1.539, 9.236, -0.544], [0.0, 9.236, 0.544], [-3.079, 6.157, 0.544], [-3.079, 9.236, 0.544], [3.079, 6.157, 0.544], [0.0, 3.079, 0.544], [0.0, 6.157, 0.544], [-3.079, 4.618, 1.633], [-3.079, 7.696, 1.633], [-3.079, 10.775, 1.633], [0.0, 1.539, 1.633], [0.0, 4.618, 1.633], [0.0, 7.696, 1.633], [1.539, 7.696, 2.721], [-1.539, 4.618, 2.721], [-1.539, 7.696, 2.721], [-1.539, 10.775, 2.721], [-4.618, 7.696, 2.721], [1.539, 4.618, 2.721], [-1.539, 3.079, 3.81], [-1.539, 6.157, 3.81], [-1.539, 9.236, 3.81], [-4.618, 6.157, 3.81], [1.539, 3.079, 3.81], [1.539, 6.157, 3.81], [3.076, 6.154, 4.899], [-0.001, 3.082, 4.902], [0.002, 6.15, 4.901], [0.003, 9.236, 4.898], [-3.078, 6.146, 4.896], [-3.08, 9.244, 4.896], [-3.082, 7.695, 5.961], [0.01, 7.693, 5.984], [-0.008, 1.537, 5.987], [-3.074, 4.607, 6.006], [-3.082, 10.783, 6.007], [0.001, 4.616, 6.012], [-1.548, 7.69, 7.035], [-4.61, 7.695, 7.045], [-1.539, 1.536, 7.086], [-4.616, 4.618, 7.098], [1.539, 4.621, 7.109], [-1.538, 4.606, 7.109], [-1.556, 9.219, 8.136], [-1.549, 6.161, 8.144], [-4.599, 6.169, 8.151], [-4.614, 9.228, 8.158], [1.525, 6.159, 8.218], [-1.521, 3.066, 8.217], [-0.031, 8.974, 9.202], [0.034, 0.265, 9.217], [-3.084, 8.988, 9.246], [-3.062, 6.387, 9.272], [-0.06, 6.41, 9.277], [0.052, 2.817, 9.308], [1.765, 4.828, 11.244], [-1.864, 4.351, 11.36], [-1.331, 7.986, 11.471], [-4.944, 7.337, 11.598], [-1.536, 1.568, 12.703], [-4.602, 4.635, 12.769], [-0.13, 6.029, 13.356], [-3.233, 9.141, 13.41], [0.179, 3.294, 14.47], [-2.879, 6.364, 14.487], [2.693, 5.802, 14.675], [-0.371, 8.876, 14.703], [-0.047, 6.126, 15.828], [-3.129, 9.214, 15.851], [-1.743, 4.435, 16.452], [-4.826, 7.518, 16.448], [-1.393, 1.708, 17.6], [-4.47, 4.79, 17.6], [-1.967, 7.288, 17.79], [1.108, 4.214, 17.792], [-1.616, 4.563, 18.925], [-4.696, 7.643, 18.922], [-0.241, 9.022, 19.536], [2.838, 5.944, 19.537], [0.108, 6.295, 20.661], [-2.97, 9.373, 20.661], [-3.545, 5.713, 20.878], [-0.466, 2.634, 20.878]]}, "structure_relaxed_in_r2scan": {"lattice_angstrom": [[3.079, 6.157, 0.0], [-6.157, 6.157, 0.0], [-1.836, 2.856, 36.683]], "species": ["Si", "Si", "Si", "Si", "Er", "Er", "Er", "Er", "Si", "Si", "Si", "Si", "Si", "Si", "Si", "Si", "C", "C", "C", "C", "C", "C", "Si", "Si", "Si", "Si", "Si", "Si", "C", "C", "C", "C", "C", "C", "Si", "Si", "Si", "Si", "Si", "Si", "C", "C", "C", "C", "C", "C", "Si", "Si", "Si", "Si", "Si", "Si", "C", "C", "C", "C", "C", "C", "Si", "Si", "Si", "Si", "Si", "Si", "C", "C", "C", "C", "C", "C", "Si", "Si", "Si", "Si", "Si", "Si", "C", "C", "C", "C", "C", "C", "Si", "Si", "Si", "Si", "Si", "Si", "C", "C", "C", "C", "C", "C", "Si", "Si", "Si", "Si", "Si", "Si", "C", "C", "C", "C", "C", "C", "Si", "Si", "Si", "Si", "Si", "Si", "C", "C", "C", "C", "C", "C", "Si", "Si", "Si", "Si", "Si", "Si", "Er", "Er", "Er", "Er", "Si", "Si", "Si", "Si", "Er", "Er", "Er", "Er", "Si", "Si", "Si", "Si", "Er", "Er", "Er", "Er", "Si", "Si", "Si", "Si", "Er", "Er", "Er", "Er"], "cartesian_positions_angstrom": [[1.699, 6.243, -14.798], [-1.377, 9.323, -14.796], [-0.071, 4.511, -14.28], [-3.153, 7.591, -14.28], [-2.816, 4.876, -13.006], [0.26, 1.799, -13.003], [-3.331, 10.431, -12.927], [-0.249, 7.354, -12.929], [0.003, 4.522, -11.944], [-3.078, 7.591, -11.944], [-4.613, 4.626, -10.463], [-1.532, 1.548, -10.463], [-4.817, 7.708, -10.323], [-1.736, 4.631, -10.324], [1.725, 4.624, -10.303], [-1.357, 7.704, -10.304], [-4.628, 6.149, -9.28], [-1.549, 3.072, -9.28], [-1.533, 9.261, -9.272], [1.546, 6.182, -9.272], [-1.54, 6.161, -9.238], [1.539, 3.082, -9.238], [0.011, 6.153, -8.172], [-3.093, 6.171, -8.175], [-3.068, 9.23, -8.172], [-0.014, 3.092, -8.174], [-3.078, 3.084, -8.169], [-6.157, 6.162, -8.168], [-0.0, 4.621, -7.078], [-3.08, 4.626, -7.082], [-0.002, 1.547, -7.082], [-3.079, 7.699, -7.077], [-0.0, 7.697, -7.082], [-3.079, 10.775, -7.082], [1.539, 7.699, -5.991], [-1.542, 4.623, -5.991], [-1.54, 10.777, -5.992], [-4.621, 7.702, -5.99], [-1.537, 7.696, -5.99], [1.541, 4.617, -5.99], [-1.539, 3.081, -4.9], [-1.539, 6.159, -4.898], [-1.54, 9.237, -4.9], [-4.618, 6.159, -4.9], [1.539, 3.08, -4.898], [1.539, 6.158, -4.9], [3.079, 6.157, -3.81], [0.0, 3.079, -3.81], [0.0, 6.157, -3.81], [0.0, 9.236, -3.81], [-3.079, 6.157, -3.81], [-3.079, 9.236, -3.81], [0.0, 1.539, -2.721], [0.0, 4.618, -2.721], [0.0, 7.696, -2.721], [-3.079, 4.618, -2.721], [-3.079, 7.696, -2.721], [-3.079, 10.775, -2.721], [-1.539, 10.775, -1.633], [-4.618, 7.696, -1.633], [1.539, 4.618, -1.633], [1.539, 7.696, -1.633], [-1.539, 4.618, -1.633], [-1.539, 7.696, -1.633], [-4.618, 6.157, -0.544], [1.539, 3.079, -0.544], [1.539, 6.157, -0.544], [-1.539, 3.079, -0.544], [-1.539, 6.157, -0.544], [-1.539, 9.236, -0.544], [0.0, 9.236, 0.544], [-3.079, 6.157, 0.544], [-3.079, 9.236, 0.544], [3.079, 6.157, 0.544], [0.0, 3.079, 0.544], [0.0, 6.157, 0.544], [-3.079, 4.618, 1.633], [-3.079, 7.696, 1.633], [-3.079, 10.775, 1.633], [0.0, 1.539, 1.633], [0.0, 4.618, 1.633], [0.0, 7.696, 1.633], [1.539, 7.696, 2.721], [-1.539, 4.618, 2.721], [-1.539, 7.696, 2.721], [-1.539, 10.775, 2.721], [-4.618, 7.696, 2.721], [1.539, 4.618, 2.721], [-1.539, 3.079, 3.81], [-1.539, 6.157, 3.81], [-1.539, 9.236, 3.81], [-4.618, 6.157, 3.81], [1.539, 3.079, 3.81], [1.539, 6.157, 3.81], [3.078, 6.151, 4.902], [0.0, 3.082, 4.905], [0.001, 6.153, 4.904], [0.001, 9.241, 4.902], [-3.078, 6.148, 4.903], [-3.079, 9.246, 4.903], [-3.078, 7.698, 5.967], [0.005, 7.701, 5.981], [-0.0, 1.532, 5.981], [-3.076, 4.609, 6.012], [-3.079, 10.784, 6.014], [0.003, 4.618, 6.01], [-1.546, 7.7, 7.051], [-4.608, 7.693, 7.054], [-1.536, 1.539, 7.07], [-4.617, 4.621, 7.118], [1.538, 4.624, 7.117], [-1.533, 4.61, 7.114], [-1.553, 9.219, 8.165], [-1.54, 6.169, 8.142], [-4.596, 6.178, 8.173], [-4.617, 9.223, 8.152], [1.526, 6.176, 8.209], [-1.512, 3.055, 8.197], [-0.007, 9.032, 9.236], [0.026, 0.24, 9.249], [-3.109, 9.03, 9.285], [-3.039, 6.341, 9.301], [-0.059, 6.411, 9.284], [0.056, 2.84, 9.31], [1.782, 4.865, 11.294], [-1.866, 4.337, 11.434], [-1.29, 7.984, 11.453], [-4.956, 7.378, 11.585], [-1.514, 1.589, 12.687], [-4.572, 4.658, 12.74], [-0.128, 6.042, 13.377], [-3.222, 9.148, 13.395], [0.194, 3.314, 14.487], [-2.871, 6.394, 14.48], [2.707, 5.803, 14.647], [-0.371, 8.88, 14.677], [-0.034, 6.157, 15.834], [-3.122, 9.235, 15.846], [-1.746, 4.436, 16.387], [-4.827, 7.513, 16.388], [-1.395, 1.722, 17.54], [-4.477, 4.803, 17.552], [-1.992, 7.266, 17.734], [1.083, 4.187, 17.74], [-1.644, 4.553, 18.869], [-4.719, 7.633, 18.86], [-0.274, 9.0, 19.425], [2.806, 5.926, 19.431], [0.075, 6.29, 20.517], [-3.003, 9.369, 20.516], [-3.594, 5.657, 20.76], [-0.517, 2.579, 20.757]]}}], "notes_on_the_results": {"notes": ["the search could add or remove atoms at the chemical potentials given, as if from a reservoir, and the interface energy includes what that gained; had the two crystals been their only source, with pure elements left over, the same cells would give 2.14 J/m², or less if those elements reacted in turn"]}, "run_times": ["structure search with the learned potential PET-MAD, 2 runs (152 to 208 atoms): 692 to 899 s each on 16 vCPUs (AMD EPYC).", "r²SCAN relaxation in our DFT code (152 atoms): 104 s on 16 vCPUs (Intel Xeon).", "r²SCAN single point in our DFT code (152 atoms): 807 s on 16 vCPUs (Intel Xeon)."]}